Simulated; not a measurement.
{"material": "amorphous B₅₅Si₂₄N₂₁ at 2.446 g/cm³", "nominal_atomic_percent": {"B": 55.0, "N": 21.0, "Si": 24.0}, "how_its_cells_were_made": "Learned potentials (NEPs) cooled 6 melts of about 100 atoms (starting temperature 3100 to 3600 K) at 6.8 to 29 K/ps, at the stated density. Of several coolings of each, the amorphous one of lowest energy was annealed by the learned potential PET-MAD. The amorphous ones were 6 from NEP89. VASP, in r²SCAN+rVV10 without spin, then relaxed each glass's atoms at 0 K. Springs hindered gas molecules from forming while it was hot. The density is an input. So fast a quench leaves far more dangling bonds than a real film has, and the composition may really crystallise or unmix.", "caution": "Some of these results are doubtful; see the notes after them.", "cell": "Number 3 of 6. One cell's values scatter about the glass's.", "atoms_in_the_cell": {"B": 55, "N": 21, "Si": 24}, "structure": {"method": "A learned potential's quench, last relaxed in r²SCAN+rVV10 by our DFT code.", "cubic_cell_side_angstrom": 10.199, "positions_angstrom": {"B": [[4.29, 1.76, 4.38], [7.16, 5.99, 5.54], [5.63, 6.33, 6.27], [7.78, 7.55, 8.74], [2.15, 0.24, 8.99], [3.14, 9.64, 0.1], [7.36, 4.13, 1.59], [6.17, 8.83, 1.69], [9.88, 8.12, 4.93], [3.85, 7.38, 8.49], [9.59, 1.02, 3.23], [5.36, 7.58, 0.71], [1.26, 1.2, 2.72], [2.08, 6.53, 3.45], [4.29, 5.23, 6.43], [7.36, 8.55, 7.35], [6.88, 7.96, 0.14], [2.67, 9.87, 7.45], [6.25, 9.35, 6.25], [5.65, 4.97, 5.13], [8.43, 6.03, 8.45], [8.06, 0.36, 9.61], [7.29, 0.18, 3.62], [3.31, 5.7, 8.05], [2.27, 4.7, 9.07], [3.6, 8.54, 7.16], [5.13, 6.14, 1.65], [7.01, 2.53, 9.72], [4.02, 9.3, 8.69], [2.37, 8.06, 0.29], [2.59, 5.66, 6.39], [9.41, 2.27, 9.7], [3.02, 4.41, 5.44], [10.03, 3.81, 1.39], [8.37, 4.71, 9.7], [9.6, 7.96, 1.04], [0.39, 3.42, 3.84], [3.3, 1.16, 5.43], [10.03, 5.42, 9.1], [7.24, 6.62, 7.27], [4.67, 7.9, 2.14], [3.79, 2.17, 2.7], [9.96, 6.39, 0.55], [5.06, 5.94, 7.94], [10.2, 4.48, 5.17], [0.35, 9.31, 1.26], [6.73, 6.38, 0.9], [1.42, 9.37, 10.14], [3.41, 0.66, 1.3], [1.54, 2.65, 10.06], [7.33, 9.13, 9.13], [3.49, 4.2, 1.0], [7.07, 8.82, 3.19], [9.49, 7.17, 9.24], [3.97, 8.08, 10.05]], "N": [[2.52, 1.39, 2.19], [3.64, 3.79, 2.48], [1.93, 1.7, 8.98], [0.32, 0.02, 2.51], [9.65, 4.99, 0.37], [4.46, 5.17, 0.63], [8.3, 3.21, 9.24], [5.73, 3.07, 9.26], [2.55, 0.79, 6.48], [7.08, 5.0, 0.33], [2.48, 3.82, 0.03], [0.79, 4.07, 2.61], [9.24, 0.96, 9.08], [6.41, 3.65, 2.57], [0.9, 4.69, 8.42], [7.17, 1.27, 0.23], [8.63, 3.63, 2.0], [8.18, 1.25, 3.35], [0.23, 2.66, 0.42], [4.63, 1.42, 1.6], [0.4, 1.93, 3.68]], "Si": [[2.06, 7.32, 7.26], [5.78, 10.04, 8.1], [1.13, 4.21, 6.73], [5.74, 2.19, 7.72], [7.96, 2.8, 7.25], [5.52, 4.77, 9.52], [7.81, 3.02, 3.43], [5.74, 0.4, 4.85], [8.02, 7.46, 4.37], [9.28, 9.11, 6.57], [9.5, 1.08, 7.3], [1.34, 7.11, 1.67], [1.01, 8.76, 3.53], [3.36, 8.06, 3.64], [5.19, 4.75, 3.11], [0.52, 8.53, 8.47], [4.72, 8.07, 5.61], [8.24, 4.26, 5.45], [5.97, 0.54, 1.21], [7.99, 7.43, 1.99], [1.5, 1.97, 7.31], [0.71, 6.36, 4.94], [2.28, 4.59, 3.36], [4.82, 3.21, 5.76]]}}, "density": {"method": "It's an input.", "g_per_cm3": 2.45}, "pressure": {"method": "The static pressure at that density, in r²SCAN+rVV10 by our DFT code.", "known_error": "It was within 1.5 GPa of VASP's in 19 films. It depends on the quench, and isn't a prediction of a deposited film's stress.", "gpa": -1.5}, "thermal_conductivity": {"method": "Calculated by the harmonic theory of Allen and Feldman, in r²SCAN+rVV10 without spin, by our plane-wave PAW DFT code. That relaxed the cell's atoms again at its volume, to 0.003 eV/Å, and found its force constants by perturbation theory, at 500 eV and the k-point (¼, ¼, ¼). They were interpolated to 4×4×4 wavevectors. The long-ranged forces of the Born charges are left out in this cell, where the filled and empty levels at that k-point, which may be a defect's, lie within 0.5 eV, and the levels there are smeared by 0.05 eV. A mode's diffusivity sums its couplings to the others by the heat flux, and we gave that sum's delta function a Gaussian's standard deviation of 1.8 meV, which is four spacings of the lower half of the modes. The modes have Bose–Einstein statistics, and the structure is frozen at every temperature. Anharmonicity, the long free paths of sound waves, any electrons' heat and a film's interfaces are left out.", "known_error": "It failed its check, and can read far too low. For 17 films of silicon nitride, silicon and carbon at room temperature, it gave a median 0.7 of the measured value, and 0.4 to 1.0 for eight in ten. It told them apart no better than one constant does. Hydrogenated silicon came out at a third of the measured value, and a bulk diamond-like carbon at under a tenth. Three carbon films read 0.8 to 1.5 at room temperature, and 0.4 to 0.9 at 100 K.", "cautions": ["Some of these results are doubtful; see the notes after them."], "at_300_k_w_per_m_k": 1.07, "along_x_y_and_z_at_300_k_w_per_m_k": [1.06, 1.2, 0.95], "by_temperature_w_per_m_k": {"100 K": 0.444, "150 K": 0.68, "200 K": 0.853, "250 K": 0.978, "300 K": 1.07, "400 K": 1.19, "500 K": 1.25, "600 K": 1.3}, "notes_on_the_results": {"cautions": ["In this cell, halving or doubling the Gaussian changes the value at 100 K by 17%."]}}, "notes_on_the_results": {"caution": ["Some or all of this glass's cells have partly unmixed, into domains about as wide as a cell. So the values can depend on the cell's size, and needn't be a uniform glass's."]}, "run_times": ["r²SCAN+rVV10 relaxation, perturbation theory and Allen–Feldman sums in our DFT code (100 atoms): 469 s on 16 vCPUs (AMD EPYC)."]}